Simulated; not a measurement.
{"formula": "Mn2Pd3Sn", "space_group": "C2/m", "property": "altermagnetism and spin splitting", "method": {"name": "r²SCAN", "program": "dft", "known_error": "Its classing of a given order agreed with a second analysis for all 137 antiferromagnets in our tests, so it is as sure as the calculated order and structure."}, "notes": ["The values leave out spin–orbit coupling.", "The remaining notes are on the crystal's structure and ground state.", "r²SCAN can give a metal moments that are too large, or that the real one lacks, and can choose the wrong order.", "r²SCAN's large moments on Mn made several metals' volumes over 5% too large in our tests."], "caution": "The crystal's structure or ground state is in some doubt; see the notes after the results.", "structure": {"cell": {"a": 8.1, "b": 4.28, "c": 11.071, "beta": 97.42}, "sites": [["Mn", "2a", 0, 0, 0], ["Mn", "2c", 0, 0, 0.5], ["Mn", "4i", 0.3442, 0, 0.3417], ["Pd", "4i", 0.0125, 0, 0.2578], ["Pd", "4i", 0.3269, 0, 0.5797], ["Pd", "4i", 0.3415, 0, 0.0855], ["Sn", "4i", 0.3237, 0, 0.8316]], "relaxed_in": "r²SCAN", "starting_structure": "a calculated one from the Materials Project"}, "values": {"is_altermagnet": false, "largest_spin_moment_within_a_sphere_μB": 4.19}, "ground_state": {"method": "r²SCAN", "program": "dft", "energy_above_hull_meV_per_atom": 25, "magnetic_order": "antiferromagnetic", "kind_of_order_is_decided_in_this_method": false}, "notes_on_the_results": {"notes": ["In the calculated order, spins are opposed in all of the Mn2–Mn3 pairs at 2.95 Å and in none at 3.48 Å. An element's sites are numbered as they come in the structure. The real crystal's pattern can be another.", "It isn't an altermagnet, since a translation takes one spin's atoms to the other's, which makes the two spins' bands the same at every k-point. None of the orders that were searched is one.", "The remaining notes are on the crystal's structure and ground state.", "The crystal's relaxation began in space group P-3m1 with 12 atoms in the primitive cell, and didn't keep that symmetry.", "The magnetic order is undecided, since the lowest states are too close to rank with confidence.", "Against the structure on which the magnetic orders were first compared, the lowest one's relaxation strains the crystal by up to 8.8% and shifts atoms by up to 0.10 Å."]}}